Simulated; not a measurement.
{"material": "Cr(110) on NaCl(110) (rock salt structure)", "family": "metal films on oxides and halides", "design": {"metal": "Cr(110)", "substrate": "NaCl(110)"}, "interface": "Cr(110) on NaCl(110) (rock salt structure)", "metal_structure": "bcc", "model": "A clean film on a clean face, at 0 K. It is strained to a common cell with at least six of its atoms to a layer, and never to a smaller one or a multiple of that, even where the two lattices match, so it usually meets the face at many different sites. The work of adhesion is the work to part them, or twice the metal's surface energy if that is less. The contact angle follows from it by the Young–Dupré equation.", "method": "r²SCAN+rVV10 with PAW at 450 eV, in our DFT code. The learned potential PET-MAD searched for the face's reconstruction and the film's placing, and DFT relaxed the lowest that it found, with the ceramic's lower half held and the film's outer layers rigid. There is no dipole correction. Each material's crystal and surface energy, and an insulator's band edges, were calculated once beforehand, and aren't among this design's timed runs.", "check_against_measurements": {"summary": "The work of adhesion was compared with published wetting, mostly read at second hand (Harding 1970, Ogino 1973, Li 1992, Gladkikh 2015, and others). Nearly all is of liquid drops, whose works were divided by 0.78, the median ratio of the liquids' measured tensions to the calculated surface energies. On 46 pairs, changes were 0.73 J/m² off, against 0.84 for predicting none, but changes of substrate alone were no better than predicting none, and Fe, Co and Ni on silica came out about 1 J/m² too low. So the least change is supported only for a change of metal. A single contact angle, fitted to all pairs, does better, at 0.60. Pairs that reacted in the laboratory were left out, though some are allowed here, such as Ti on MgO. The angle was not scored, and the height and the barrier are unchecked. Three pairs that were found later, on Y₂O₃ and BaTiO₃, were missed by 0.4 to 0.6 J/m², and leave those figures nearly as they are. Only 16 of the listed crystals were compared, so the rest are unchecked, as are films of Sb, Bi and compounds.", "properties": {"work of adhesion": {"bar": "missed, with an error in a change of 0.73 J/m² where at most 0.45 was allowed, and 73% of signs right where 80% were needed", "least_change_taken_as_resolved": "0.8 J/m²"}}, "failed": {"a work of adhesion's change between two substrates": "an error in a change of 0.68 J/m², against a bar of 0.45 and 0.60 for predicting no change"}}, "warnings": ["This method makes chromium far too magnetic, with 2.4 to 2.8 μB inside test films and a lattice constant of 2.945 Å in our DFT code, and 2.7 μB and 2.950 Å for the crystal in VASP, against a measured 0.62 μB and 2.884 Å (as quoted by Harris-Lee et al. 2021, arXiv:2103.02532). Held nonmagnetic, in cells of other strains, its surface energy was a quarter higher, and its work to part about 0.1 J/m² higher on three oxides and 1.0 higher on one nitride. So its values needn't be real chromium's.", "The pair was screened for reactions by a potential with no spin, which can miss this metal's."], "work_of_adhesion_J_per_m2": 0.7, "work_to_part_J_per_m2": 0.7, "work_to_part_before_sides_relax_J_per_m2": 0.8, "work_to_part_by_PET_MAD_J_per_m2": 0.33, "given_back_as_sides_relax_J_per_m2": {"film": 0.06, "ceramic": 0.04}, "contact_angle_degrees": 141, "metal_surface_energy_J_per_m2": 3.13, "ceramic_surface_energy_mean_of_both_faces_J_per_m2": 0.47, "first_layer_above_highest_ceramic_atom_angstrom": 2.24, "first_layer_to_nearest_ceramic_atom": {"Cr–Na": {"least_angstrom": 2.89, "mean_angstrom": 3.32, "film_atoms": 18, "film_atoms_near_the_least": 10, "near_means_within_angstrom": 0.35}, "Cr–Cl": {"least_angstrom": 2.53, "mean_angstrom": 3.13, "film_atoms": 18, "film_atoms_near_the_least": 10, "near_means_within_angstrom": 0.35}}, "in_the_top_angstrom_of_a_cell_of_the_bare_face": "1 Cl and 1 Na", "area_angstrom2": 109.6, "film_principal_strains": [0.0502, -0.0548], "angle_as_laid_between_film_shortest_in_plane_bond_and_face_shortest_repeat_degrees": 6.7, "k_mesh": [3, 2, 1], "electron_barrier_with_HSE06_edges_eV": 1.79, "ceramic_HSE06_gap_on_its_mesh_eV": 6.65, "barrier_range_over_the_middle_atoms_eV": 0.36, "barrier_definition": "The bulk's HSE06 conduction edge, lined up on the electrostatic potential at the slab's middle atoms, less the slab's r²SCAN+rVV10 Fermi level. The range is the span of those atoms' line-ups. That span is between single sites of a thin, relaxed slab, and isn't the mean's error. In 173 test designs the innermost atoms alone moved the mean by at most about 0.25 eV.", "bulk_HSE06_and_r2SCAN_edges_seconds_on_16_CPUs": 3, "structure_relaxed_by_PET_MAD": {"cell_angstrom": [[-7.873, 5.567, 0.0], [-3.937, -11.134, 0.0], [0.0, 0.0, 27.521]], "elements": ["Na", "Na", "Na", "Na", "Na", "Cl", "Cl", "Cl", "Cl", "Cl", "Na", "Na", "Na", "Na", "Na", "Cl", "Cl", "Cl", "Cl", "Cl", "Na", "Na", "Na", "Na", "Na", "Cl", "Cl", "Cl", "Cl", "Cl", "Na", "Na", "Na", "Na", "Na", "Cl", "Cl", "Cl", "Cl", "Cl", "Na", "Na", "Na", "Na", "Na", "Cl", "Cl", "Cl", "Cl", "Cl", "Cr", "Cr", "Cr", "Cr", "Cr", "Cr", "Cr", "Cr", "Cr", "Cr", "Cr", "Cr", "Cr", "Cr", "Cr", "Cr", "Cr", "Cr", "Cr", "Cr", "Cr", "Cr", "Cr", "Cr", "Cr", "Cr", "Cr", "Cr", "Cr", "Cr", "Cr", "Cr", "Cr", "Cr", "Cr", "Cr", "Cr", "Cr", "Cr", "Cr", "Cr", "Cr", "Cr", "Cr", "Cr", "Cr", "Cr", "Cr", "Cr", "Cr", "Cr", "Cr", "Cr", "Cr", "Cr", "Cr", "Cr", "Cr", "Cr", "Cr", "Cr", "Cr", "Cr", "Cr", "Cr", "Cr", "Cr", "Cr", "Cr", "Cr", "Cr", "Cr"], "positions_angstrom": [[-5.91, -2.779, 5.679], [-5.91, 2.788, 5.679], [-1.974, -2.779, 5.679], [-5.91, -8.346, 5.679], [-9.847, -2.779, 5.679], [-5.898, -5.568, 5.5], [-5.898, -0.0, 5.5], [-9.835, -0.0, 5.5], [-1.961, -0.0, 5.5], [-9.835, -5.568, 5.5], [-7.864, -5.565, 7.423], [-7.864, 0.002, 7.423], [-3.927, -5.565, 7.423], [-3.927, 0.002, 7.423], [-11.8, -5.565, 7.423], [-7.873, -2.783, 7.505], [-7.873, 2.784, 7.505], [-3.937, -2.783, 7.505], [-3.937, 2.784, 7.505], [-3.937, -8.351, 7.505], [-5.905, -2.784, 9.481], [-5.905, 2.784, 9.481], [-1.968, -2.784, 9.481], [-5.905, -8.351, 9.481], [-9.842, -2.784, 9.481], [-5.905, -5.567, 9.481], [-5.905, -0.0, 9.481], [-1.968, -5.567, 9.481], [-1.968, -0.0, 9.481], [-9.842, -5.567, 9.481], [-7.921, -5.582, 11.403], [-7.828, 0.027, 11.38], [-3.939, -5.557, 11.36], [-3.97, 0.009, 11.436], [0.021, 0.01, 11.422], [-7.881, -2.775, 11.482], [-7.928, 2.792, 11.447], [-3.937, -2.828, 11.515], [-7.83, -8.34, 11.457], [-3.95, -8.287, 11.516], [-5.933, -2.619, 13.379], [-5.915, 2.799, 13.329], [-1.922, -2.721, 13.404], [-5.943, -8.403, 13.408], [-9.828, -2.937, 13.378], [-5.97, -5.612, 14.085], [-5.971, 0.107, 13.36], [-2.069, -5.462, 14.107], [-2.037, 0.012, 13.837], [-9.827, -5.636, 13.363], [-9.925, 3.239, 16.271], [-12.689, -1.129, 16.038], [-8.502, 0.884, 16.026], [-11.266, -3.446, 16.214], [-7.298, -1.742, 16.205], [-15.121, -5.402, 16.027], [-9.939, -5.962, 15.943], [-13.752, 1.48, 16.074], [-16.403, -2.857, 16.213], [-12.488, 3.528, 16.224], [-15.255, -0.814, 16.031], [-11.064, 1.218, 16.042], [-13.834, -3.162, 16.277], [-10.041, -1.416, 16.071], [-5.958, 0.46, 15.938], [-12.572, -5.66, 16.024], [-8.566, -3.748, 16.212], [-11.29, -8.208, 16.204], [-11.889, 2.362, 18.03], [-14.506, -1.956, 18.021], [-10.58, -0.112, 17.984], [-13.197, -4.456, 18.019], [-9.267, -2.594, 18.001], [-13.194, 4.844, 17.99], [-11.863, -6.906, 17.995], [-7.952, -5.056, 17.979], [-10.57, -9.394, 17.987], [-14.5, -6.594, 18.02], [-13.188, 0.197, 17.981], [-9.259, 2.041, 18.02], [-11.878, -2.279, 18.034], [-7.938, -0.424, 17.979], [-15.841, -4.147, 17.993], [-10.573, -4.759, 17.989], [-14.496, 2.681, 18.01], [-9.263, -7.225, 17.985], [-9.917, 3.287, 19.938], [-12.542, -1.043, 19.938], [-8.605, 0.813, 19.938], [-11.229, -3.517, 19.938], [-7.293, -1.661, 19.938], [-15.166, -5.373, 19.938], [-9.917, -5.992, 19.938], [-13.854, 1.431, 19.938], [-16.478, -2.899, 19.938], [-12.542, 3.596, 19.938], [-15.166, -0.734, 19.938], [-11.229, 1.122, 19.938], [-13.854, -3.208, 19.938], [-9.917, -1.352, 19.938], [-5.98, 0.504, 19.938], [-12.542, -5.682, 19.938], [-8.605, -3.826, 19.938], [-11.229, -8.156, 19.938], [-11.885, 2.359, 22.021], [-14.51, -1.971, 22.021], [-10.573, -0.115, 22.021], [-13.198, -4.445, 22.021], [-9.261, -2.589, 22.021], [-13.198, 4.834, 22.021], [-11.885, -6.919, 22.021], [-7.949, -5.064, 22.021], [-10.573, -9.394, 22.021], [-14.51, -6.61, 22.021], [-13.198, 0.194, 22.021], [-9.261, 2.05, 22.021], [-11.885, -2.28, 22.021], [-7.949, -0.424, 22.021], [-15.822, -4.136, 22.021], [-10.573, -4.754, 22.021], [-14.51, 2.669, 22.021], [-9.261, -7.229, 22.021]]}, "structure_relaxed_by_DFT": {"cell_angstrom": [[-7.873, 5.567, 0.0], [-3.937, -11.134, 0.0], [0.0, 0.0, 27.521]], "elements": ["Na", "Na", "Na", "Na", "Na", "Cl", "Cl", "Cl", "Cl", "Cl", "Na", "Na", "Na", "Na", "Na", "Cl", "Cl", "Cl", "Cl", "Cl", "Na", "Na", "Na", "Na", "Na", "Cl", "Cl", "Cl", "Cl", "Cl", "Na", "Na", "Na", "Na", "Na", "Cl", "Cl", "Cl", "Cl", "Cl", "Na", "Na", "Na", "Na", "Na", "Cl", "Cl", "Cl", "Cl", "Cl", "Cr", "Cr", "Cr", "Cr", "Cr", "Cr", "Cr", "Cr", "Cr", "Cr", "Cr", "Cr", "Cr", "Cr", "Cr", "Cr", "Cr", "Cr", "Cr", "Cr", "Cr", "Cr", "Cr", "Cr", "Cr", "Cr", "Cr", "Cr", "Cr", "Cr", "Cr", "Cr", "Cr", "Cr", "Cr", "Cr", "Cr", "Cr", "Cr", "Cr", "Cr", "Cr", "Cr", "Cr", "Cr", "Cr", "Cr", "Cr", "Cr", "Cr", "Cr", "Cr", "Cr", "Cr", "Cr", "Cr", "Cr", "Cr", "Cr", "Cr", "Cr", "Cr", "Cr", "Cr", "Cr", "Cr", "Cr", "Cr", "Cr", "Cr", "Cr", "Cr"], "positions_angstrom": [[-5.91, -2.779, 5.679], [-5.91, 2.788, 5.679], [-1.974, -2.779, 5.679], [-5.91, -8.346, 5.679], [-9.847, -2.779, 5.679], [-5.898, -5.568, 5.5], [-5.898, -0.0, 5.5], [-9.835, -0.0, 5.5], [-1.961, -0.0, 5.5], [-9.835, -5.568, 5.5], [-7.864, -5.565, 7.423], [-7.864, 0.002, 7.423], [-3.927, -5.565, 7.423], [-3.927, 0.002, 7.423], [-11.8, -5.565, 7.423], [-7.873, -2.783, 7.505], [-7.873, 2.784, 7.505], [-3.937, -2.783, 7.505], [-3.937, 2.784, 7.505], [-3.937, -8.351, 7.505], [-5.905, -2.784, 9.481], [-5.905, 2.784, 9.481], [-1.968, -2.784, 9.481], [-5.905, -8.351, 9.481], [-9.842, -2.784, 9.481], [-5.905, -5.567, 9.481], [-5.905, 0.0, 9.481], [-1.968, -5.567, 9.481], [-1.968, 0.0, 9.481], [-9.842, -5.567, 9.481], [-7.861, -5.575, 11.435], [-7.899, 0.017, 11.43], [-3.942, -5.561, 11.513], [-3.93, 0.004, 11.466], [-0.025, 0.007, 11.464], [-7.876, -2.778, 11.406], [-7.904, 2.786, 11.386], [-3.93, -2.823, 11.431], [-7.846, -8.345, 11.39], [-3.948, -8.299, 11.43], [-5.914, -2.672, 13.278], [-5.91, 2.795, 13.251], [-1.931, -2.734, 13.308], [-5.936, -8.382, 13.31], [-9.84, -2.873, 13.281], [-6.006, -5.574, 13.76], [-5.968, 0.062, 13.315], [-1.925, -5.535, 13.754], [-1.981, 0.007, 13.518], [-9.813, -5.608, 13.31], [-9.862, 3.28, 16.166], [-12.538, -1.065, 16.022], [-8.53, 0.842, 15.945], [-11.256, -3.497, 16.054], [-7.248, -1.7, 16.042], [-15.141, -5.416, 15.937], [-9.939, -6.0, 15.806], [-13.821, 1.412, 15.992], [-16.46, -2.92, 16.057], [-12.475, 3.551, 16.061], [-15.199, -0.789, 15.946], [-11.192, 1.123, 16.02], [-13.868, -3.223, 16.169], [-9.915, -1.358, 15.988], [-5.918, 0.485, 15.812], [-12.522, -5.659, 15.923], [-8.612, -3.816, 16.049], [-11.205, -8.161, 16.049], [-11.877, 2.337, 18.117], [-14.503, -1.978, 18.126], [-10.549, -0.124, 18.099], [-13.18, -4.467, 18.128], [-9.245, -2.598, 18.107], [-13.168, 4.832, 18.084], [-11.837, -6.913, 18.105], [-7.944, -5.084, 18.085], [-10.556, -9.415, 18.086], [-14.488, -6.612, 18.13], [-13.184, 0.18, 18.1], [-9.229, 2.034, 18.124], [-11.856, -2.282, 18.117], [-7.917, -0.429, 18.083], [-15.831, -4.165, 18.109], [-10.567, -4.776, 18.082], [-14.488, 2.653, 18.107], [-9.241, -7.231, 18.086], [-9.899, 3.276, 20.196], [-12.523, -1.054, 20.196], [-8.586, 0.801, 20.196], [-11.211, -3.529, 20.196], [-7.274, -1.673, 20.196], [-15.148, -5.384, 20.196], [-9.899, -6.003, 20.196], [-13.835, 1.42, 20.196], [-16.46, -2.91, 20.196], [-12.523, 3.585, 20.196], [-15.148, -0.745, 20.196], [-11.211, 1.111, 20.196], [-13.835, -3.219, 20.196], [-9.899, -1.364, 20.196], [-5.962, 0.492, 20.196], [-12.523, -5.694, 20.196], [-8.586, -3.838, 20.196], [-11.211, -8.168, 20.196], [-11.867, 2.348, 22.279], [-14.491, -1.982, 22.279], [-10.555, -0.126, 22.279], [-13.179, -4.456, 22.279], [-9.243, -2.601, 22.279], [-13.179, 4.822, 22.279], [-11.867, -6.931, 22.279], [-7.93, -5.075, 22.279], [-10.555, -9.405, 22.279], [-14.491, -6.622, 22.279], [-13.179, 0.183, 22.279], [-9.243, 2.039, 22.279], [-11.867, -2.292, 22.279], [-7.93, -0.436, 22.279], [-15.804, -4.147, 22.279], [-10.555, -4.766, 22.279], [-14.491, 2.657, 22.279], [-9.243, -7.24, 22.279]]}, "notes_on_the_results": {"warnings": ["The ceramic's top, from which the height is taken, is at its highest Cl, and 0.31 Å above the bare face's. Of the atoms in its outer 1 Å, 2 of 5 Cl have risen by 0.30 to 0.31 Å and 2 of 5 Cl have sunk by 0.14 Å. The rest have kept their heights within 0.1 Å."]}, "run_times": ["search of a film's placings with PET-MAD (122 atoms): 78 s on 16 vCPUs (AMD EPYC).", "r²SCAN+rVV10 relaxation of a slab in our DFT code (122 atoms): 712 s on 60 vCPUs (Intel Xeon).", "r²SCAN+rVV10 relaxation of a slab in our DFT code, 5 runs (50 to 72 atoms): 22 to 378 s each on 16 vCPUs (AMD EPYC).", "r²SCAN+rVV10 levels of a slab in our DFT code (122 atoms): 125 s on 60 vCPUs (Intel Xeon)."]}